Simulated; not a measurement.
{"formula": "LuAsO4", "space_group": "I4_1/amd", "property": "orbital make-up of the electronic states", "method": {"name": "r²SCAN, with Löwdin's projections of the states", "program": "our DFT code", "known_error": "In our tests on 61 crystals, our DFT code and VASP agreed within 0.05 eV on a centre and 1 point on a share nine times in ten, but another choice of orbitals often changes a share by 10 to 60% of itself, and typically moves a centre by 0.1 eV, or by 0.3 for an early metal's d and 0.7 for a metal's p."}, "notes": ["Our DFT code projects the states on free atoms' orbitals, made orthogonal by Löwdin's method, and our own script averages over energy, so counts and shares are approximate.", "A shell's centre is the mean energy of the middle 80% of its filled states, over all its element's atoms, and its marks are the means around their 10% and 90% points. Its count includes its share of the bonds, so a formally empty shell has one too.", "What a shell has below the lowest energy that is counted, as in the 2s bands of N, O and F, is left out, so its count can be short.", "Energies are from the valence-band top, and states are counted down to −12 eV, or −17 for As 4s. A shell may have gaps between its marks, so its centre is a mean and needn't be a level. Weight in a distant band can pull a mark far out, and the centre too.", "The shares of the highest filled and the lowest empty state are means over any states that are degenerate with them. Those within 0.3 eV can differ, since a flatter band nearby can outweigh that state.", "The d shell of Lu is wide enough to take in part of the neighbours' states, so its weight in the filled states can be too high.", "r²SCAN puts Lu's filled 4f levels too high, so their centre is too shallow, and their share of the highest filled states can be too high.", "These states are calculated without spin–orbit coupling, which would split Lu 4f.", "The remaining notes are on the crystal's structure and ground state.", "The gap in r²SCAN is typically 20 to 30% too narrow, by our tests."], "caution": "Some of these results are doubtful; see the notes after them.", "values": {"filled_shells": {"Lu 5d": {"electrons_per_atom": 1.1, "centre_eV": -2.81, "lower_mark_eV": -5.7, "upper_mark_eV": -0.8}, "Lu 4f": {"electrons_per_atom": 14.0, "centre_eV": -1.28, "lower_mark_eV": -1.7, "upper_mark_eV": -0.8}, "As 4s": {"electrons_per_atom": 0.5, "centre_eV": -8.01, "lower_mark_eV": -8.4, "upper_mark_eV": -6.8}, "As 4p": {"electrons_per_atom": 1.2, "centre_eV": -4.48, "lower_mark_eV": -5.2, "upper_mark_eV": -2.8}, "O 2p": {"electrons_per_atom": 4.9, "centre_eV": -2.08, "lower_mark_eV": -5.3, "upper_mark_eV": -0.3}}, "shares_within_0.3_eV_of_the_valence_band_top_percent": {"O 2p": 87, "Lu 4f": 11, "Lu 5d": 1, "the rest": 1}, "shares_within_0.3_eV_of_the_conduction_band_bottom_percent": {"As 4s": 29, "O 2p": 19, "Lu 5d": 4, "the rest": 48}, "shares_of_the_highest_filled_state_percent": {"O 2p": 99, "Lu 4f": 1, "the rest": 1}, "shares_of_the_lowest_empty_state_percent": {"As 4s": 28, "O 2p": 17, "Lu 5d": 4, "the rest": 51}}, "structure": {"origin_choice": 2, "cell": {"a": 6.958, "c": 6.234}, "sites": [["Lu", "4a", 0, 0.75, 0.125], ["As", "4b", 0, 0.25, 0.375], ["O", "16h", 0, 0.067, 0.1976]], "relaxed_in": "r²SCAN", "starting_structure": "a measured one from the Crystallography Open Database"}, "ground_state": {"method": "r²SCAN", "program": "our DFT code", "energy_above_hull_meV_per_atom": 0, "magnetic_order": "none"}, "notes_on_the_results": {"notes": ["The rest of the states lies in shells that aren't named, such as most elements' outer s, or in no orbital, as between the atoms. At the conduction-band bottom it is so large that the named shells are a poor description. Most metals' empty p shells aren't projected on, so their neighbours' counts and shares take in part of that weight."]}, "run_times": {"this_property": ["Our DFT code, r²SCAN single point with density of states (12 atoms, 6×6×6 k-mesh, 12×12×12 k-mesh for the density of states): 12 s on 16 vCPUs (AMD EPYC)."]}}